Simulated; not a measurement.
{"formula": "Zn2GeO4", "space_group": "R-3", "property": "relaxed structure and ground state", "method": {"name": "PBE0", "program": "dft", "in_general": "The crystal is relaxed with density functional theory in a plane-wave PAW code, using PBE0, a hybrid functional with a quarter of exact exchange, with spin. DFT starts from a learned potential's guess (PET-MAD or PET-OMat) where that lies near the starting structure, and from the starting structure too where the guess goes far. A few collinear magnetic orders are tried wherever a moment survives, and the relaxation keeps the starting symmetry unless such an order lowers it. All this is at 0 K, for perfectly ordered crystals, without zero-point energy, spin–orbit coupling, a Hubbard U or long-range dispersion forces. Here r²SCAN relaxes each crystal first and searches its magnetic orders. PBE0 then relaxes it again on a coarser k-mesh, and its energy is corrected to the usual mesh by the change that r²SCAN shows between the two. In HSE06, where we tested it, that leaves an error of about 2 meV per atom in an insulator, and up to 20 in a metal. Where both functionals give a crystal no moments and a gap of over 0.15 eV, and r²SCAN shows that the coarser mesh displaces its structure, that is corrected in the same way.", "caveats": ["PBE0 is meant for wide gaps. In our tests, those that it put under 5 eV were 0.5 eV too wide on average, though ZnO's and AgCl's were a little too narrow."]}, "structure": {"cell": {"a": 14.291, "c": 9.545}, "sites": [["Zn", "18f", 0.0195, 0.2108, 0.0842], ["Zn", "18f", 0.023, 0.2143, 0.417], ["Ge", "18f", 0.0181, 0.2132, 0.75], ["O", "18f", 0.0024, 0.327, 0.7487], ["O", "18f", 0.0824, 0.2081, 0.9033], ["O", "18f", 0.0856, 0.2093, 0.5983], ["O", "18f", 0.1007, 0.2141, 0.2497]], "relaxed_in": "PBE0", "starting_structure": "a measured one from the Crystallography Open Database", "before_relaxation": {"space_group": "R-3", "cell": {"a": 14.27, "c": 9.581}, "sites": [["Zn", "18f", 0.021, 0.215, 0.083], ["Zn", "18f", 0.021, 0.215, 0.417], ["Ge", "18f", 0.021, 0.215, 0.75], ["O", "18f", 0.001, 0.329, 0.75], ["O", "18f", 0.091, 0.221, 0.904], ["O", "18f", 0.091, 0.222, 0.597], ["O", "18f", 0.109, 0.223, 0.25]]}}, "values": {"volume_Å3_per_atom": 13.4, "density_g_per_cm3": 4.73, "formation_energy_eV_per_atom": -1.679, "band_gap_eV": 4.78, "least_direct_gap_eV": 4.78, "magnetic_order": "none"}, "measured": ["Measured at an unlisted temperature: a = 14.270 Å and c = 9.581 Å (Soviet Physics Crystallography 15, 387, 1970; COD 9014631). The relaxed volume is 0.1% smaller. In the measured cell, the relaxed fractional coordinates put every atom within 0.17 Å of its measured place."], "notes_on_the_results": {"notes": ["Relaxed Zn₂GeO₄: space group R-3, 42 atoms in the primitive cell, 13.40 Å³ per atom, 4.73 g/cm³", "Neighbours: Zn1 and Zn2 have 4 O at 1.95 to 1.99 Å [ZnO₄ tetrahedron, angles 104 to 117°]. Ge has 4 O (2 at 1.75 and 2 at 1.76 Å) [GeO₄ tetrahedron, angles 106 to 112°]. O1, O2, O3 and O4 have 1 Ge at 1.75 to 1.76 Å and 2 Zn at 1.95 to 1.99 Å. The shortest Zn–Zn distance is 3.18 Å and Zn–Ge 3.18 Å.", "DFT ends in this structure both from the starting structure and from a learned potential's guess. Those two relaxations were in r²SCAN, from whose result PBE0 went on.", "Formation energy: −1.679 eV per atom, from hcp Zn (space group P6_3/mmc), Ge (space group Fd-3m) and O₂ molecules.", "Magnetism: no moments.", "r²SCAN had relaxed the crystal to 13.28 Å³ per atom.", "Band gap (PBE0): 4.78 eV, direct, at Γ. On this structure r²SCAN's gap is 2.72 eV, and direct. PBE0 is meant for wide gaps. In our tests, those that it put under 5 eV were 0.5 eV too wide on average, though ZnO's and AgCl's were a little too narrow."]}, "run_times": {"this_calculation": ["The learned potential PET-MAD, first guess at the structure, which DFT may not use (42 atoms): 16 s on 4 vCPUs (AMD EPYC).", "r²SCAN single point, 4 runs (42 atoms): from 11 s (3×3×3 k-mesh, spin-polarised) to 18 s (80 k-points) on 16 vCPUs (AMD EPYC), summing to 55 s.", "r²SCAN single point (42 atoms, 3×3×3 k-mesh): 12 s on 4 vCPUs (AMD EPYC).", "r²SCAN relaxation, 2 runs (42 atoms, 3×3×3 k-mesh): 10 s (5 steps) and 12 s (4 steps) on 16 vCPUs (AMD EPYC).", "PBE0 relaxation (42 atoms, 3×3×3 k-mesh, 4 steps): 71 s on 32 vCPUs (AMD EPYC).", "r²SCAN single point with band energies, 2 runs (42 atoms, 3×3×3 k-mesh): 14 s (bands at 3 k-points) and 25 s (bands at 47 k-points) on 16 vCPUs.", "PBE0 single point (42 atoms, 3×3×3 k-mesh): 58 s on 16 vCPUs (AMD EPYC).", "Together these used 86 vCPU-minutes."]}}